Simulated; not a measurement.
{"formula": "VGa", "space_group": "P2_1/m", "property": "Bader charges", "method": {"name": "r²SCAN, with Bader's analysis of the density", "program": "our DFT code", "known_error": "In our tests on over 100 crystals, our DFT code's and VASP's mean charges of an element differed by 0.01 e in the median, and by about 0.3 e at most, in perchlorates, where our DFT code's match a calculation with all the electrons."}, "notes": ["A Bader charge is not an oxidation state: in a salt it's usually smaller, and in an alloy it also counts how the atoms share the space.", "Our own script averages the atoms' charges, and gives any maximum of the density on a bond between two like atoms of a non-metal or metalloid to those atoms.", "Electrons between the atoms, as in an electride, count as an atom's unless the density has a maximum there.", "The remaining notes are on the crystal's structure and ground state.", "r²SCAN can give a metal moments that are too large, or that the real one lacks, and can choose the wrong order.", "r²SCAN's large moments on V made several metals' volumes over 5% too large in our tests."], "structure": {"cell": {"a": 2.731, "b": 4.441, "c": 4.759, "beta": 93.86}, "sites": [["V", "2e", 0.0808, 0.25, 0.3492], ["Ga", "2e", 0.5067, 0.25, 0.8374]], "relaxed_in": "r²SCAN", "starting_structure": "a calculated one from the Alexandria database"}, "values": {"mean_charges_e": {"V": 0.61, "Ga": -0.61}, "mean_basin_volumes_Å3": {"V": 12.1, "Ga": 16.6}}, "ground_state": {"method": "r²SCAN", "program": "our DFT code", "energy_above_hull_meV_per_atom": 0, "magnetic_order": "antiferromagnetic"}, "run_times": {"this_property": ["Our DFT code, r²SCAN single point with Bader charges (8 atoms, 784 k-points, spin-polarised): 35 s on 16 vCPUs (Intel Xeon)."]}}